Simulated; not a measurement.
{"formula": "C14H16CdCl4N2", "space_group": "P2_1/c", "property": "electric field gradients and quadrupole couplings", "method": {"name": "r²SCAN+rVV10", "program": "dft", "known_error": "In our tests on 74 crystals, 83 quadrupole couplings of various elements lay typically 10% from the measured ones, and within 25% four times in five, though small ones can be far off."}, "notes": ["The gradients are for atoms at rest. Vzz is the tensor's principal value of largest size. A coupling is the size of eQVzz/h, for the isotope's tabulated quadrupole moment Q (Stone, IAEA, INDC(NDS)-0833, 2021). A site's number counts its element's sites in the structure's order.", "Our tests had no ²H, and no ¹⁴N in a molecule. Where water or a CH₃, NH₃ or NH₄ group turns, a measured coupling is an average, and can be far smaller.", "The remaining notes are on the crystal's structure and ground state.", "The gap in r²SCAN+rVV10 is typically 20 to 30% too narrow, by our tests."], "structure": {"cell": {"a": 17.104, "b": 7.272, "c": 7.138, "beta": 98.02}, "sites": [["N", "4e", 0.1496, 0.0313, 0.596], ["H", "4e", 0.1108, 0.5546, 0.0127], ["H", "4e", 0.1339, 0.167, 0.5618], ["H", "4e", 0.1418, 0.0168, 0.7376], ["H", "4e", 0.2049, 0.7066, 0.862], ["H", "4e", 0.273, 0.212, 0.7747], ["H", "4e", 0.3439, 0.7385, 0.8069], ["H", "4e", 0.4111, 0.1829, 0.7218], ["H", "4e", 0.4754, 0.6584, 0.8627], ["Cd", "2a", 0, 0, 0], ["C", "4e", 0.2317, 0.004, 0.5703], ["C", "4e", 0.2507, 0.6236, 0.9403], ["C", "4e", 0.2892, 0.1135, 0.673], ["C", "4e", 0.3288, 0.64, 0.9101], ["C", "4e", 0.3669, 0.0964, 0.6416], ["C", "4e", 0.3882, 0.5295, 0.0078], ["C", "4e", 0.4684, 0.5503, 0.9644], ["Cl", "4e", 0.0207, 0.693, 0.8158], ["Cl", "4e", 0.1506, 0.0459, 0.0345]], "relaxed_in": "r²SCAN+rVV10", "starting_structure": "a measured one from the Crystallography Open Database"}, "values": {"sites": {"N": {"Vzz_1e21_V_per_m2": 2.5, "asymmetry": 0.05, "isotope": "14N", "quadrupole_coupling_size_MHz": 1.24, "highest_NQR_line_MHz": 0.942}, "H1": {"Vzz_1e21_V_per_m2": 2.68, "asymmetry": 0.05, "isotope": "2H", "quadrupole_coupling_size_MHz": 0.185, "highest_NQR_line_MHz": 0.141}, "H2": {"Vzz_1e21_V_per_m2": 2.55, "asymmetry": 0.03, "isotope": "2H", "quadrupole_coupling_size_MHz": 0.176, "highest_NQR_line_MHz": 0.133}, "H3": {"Vzz_1e21_V_per_m2": 2.53, "asymmetry": 0.04, "isotope": "2H", "quadrupole_coupling_size_MHz": 0.175, "highest_NQR_line_MHz": 0.133}, "H4": {"Vzz_1e21_V_per_m2": 2.88, "asymmetry": 0.09, "isotope": "2H", "quadrupole_coupling_size_MHz": 0.199, "highest_NQR_line_MHz": 0.154}, "H5": {"Vzz_1e21_V_per_m2": 2.84, "asymmetry": 0.08, "isotope": "2H", "quadrupole_coupling_size_MHz": 0.196, "highest_NQR_line_MHz": 0.151}, "H6": {"Vzz_1e21_V_per_m2": 2.85, "asymmetry": 0.08, "isotope": "2H", "quadrupole_coupling_size_MHz": 0.197, "highest_NQR_line_MHz": 0.151}, "H7": {"Vzz_1e21_V_per_m2": 2.88, "asymmetry": 0.07, "isotope": "2H", "quadrupole_coupling_size_MHz": 0.199, "highest_NQR_line_MHz": 0.153}, "H8": {"Vzz_1e21_V_per_m2": 2.82, "asymmetry": 0.08, "isotope": "2H", "quadrupole_coupling_size_MHz": 0.195, "highest_NQR_line_MHz": 0.15}, "Cd": {"Vzz_1e21_V_per_m2": -4.79, "asymmetry": 0.23}, "C1": {"Vzz_1e21_V_per_m2": -3.08, "asymmetry": 0.55}, "C2": {"Vzz_1e21_V_per_m2": 3.02, "asymmetry": 0.18}, "C3": {"Vzz_1e21_V_per_m2": 2.9, "asymmetry": 0.2}, "C4": {"Vzz_1e21_V_per_m2": 2.86, "asymmetry": 0.1}, "C5": {"Vzz_1e21_V_per_m2": 2.63, "asymmetry": 0.09}, "C6": {"Vzz_1e21_V_per_m2": 2.81, "asymmetry": 0.28}, "C7": {"Vzz_1e21_V_per_m2": 2.61, "asymmetry": 0.53}, "Cl1": {"Vzz_1e21_V_per_m2": 8.99, "asymmetry": 0.47, "Vzz_axis": "at 87° to the line to its nearest atom, an H", "isotope": "35Cl", "quadrupole_coupling_size_MHz": 17.8, "highest_NQR_line_MHz": 9.2}, "Cl2": {"Vzz_1e21_V_per_m2": 5.1, "asymmetry": 0.4, "Vzz_axis": "at 90° to the line to its nearest atom, an H", "isotope": "35Cl", "quadrupole_coupling_size_MHz": 10.1, "highest_NQR_line_MHz": 5.17}}}, "ground_state": {"method": "r²SCAN+rVV10", "program": "dft", "energy_above_hull_meV_per_atom": 145, "magnetic_order": "none"}, "notes_on_the_results": {"notes": ["By Löwdin's projections, Cl1's p orbital along the axis of Vzz holds 1.84 electrons, and the two across it 1.94 each on average; Cl2's p orbital along the axis of Vzz holds 1.86 electrons, and the two across it 1.90 each on average. These counts move charge from anions to cations, so they compare only between sites with like neighbours, and to about 0.03 electron. In our tests an imbalance of under 0.2 electron followed the gradient poorly."]}, "run_times": {"this_property": ["r²SCAN+rVV10 single point with electric field gradients (74 atoms, 48 k-points): 24 s on 16 vCPUs (AMD EPYC).", "r²SCAN+rVV10 single point (74 atoms, 48 k-points): 34 s on 16 vCPUs (AMD EPYC).", "Together these used 15 vCPU-minutes."]}}